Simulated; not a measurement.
{"title": "The resistivity that dilute C adds to RuSi (CsCl type)", "method": "Plane-wave PAW DFT in our DFT code, at 570 eV with a Fermi–Dirac smearing of 0.1 eV. In a small cell of 64 sites, r²SCAN relaxed each defect from one or more shaken starts with no symmetry, and the lowest end was searched for lower electronic and magnetic states in each functional but LAK, which is run without spin, and only where r²SCAN finds no moment. A moment that gains under 0.01 eV is dropped. That form, and up to two within 0.2 eV of it, were then relaxed with their symmetry held in a large cell of 216 sites at the crystal's own lattice, which chose between them. The resistivity is that of a lone defect in the infinite metal, to all orders in the large cell's self-consistent potential (on 3×3×3 k-points), and is averaged over its equivalent sites and orientations. One at.% is one defect for each 100 of the crystal's atoms. PBEsol, RPBE and LAK take the same structure, scaled to their own volume of the crystal. It's the cold, dilute limit, with no phonons, clusters or Kondo effect, and with no spin–orbit coupling unless that is named.", "our tests": "In our r²SCAN tests on about ten symmetric defects in six good metals, a denser mesh or a smearing of 0.04 eV changed the resistivity by at most 2%, and a cell of half the size by at most 4% (or 5% for one very weak scatterer). On 28 impurities' places, about twice as many fresh starts of the same kinds found nothing lower by more than about 0.01 eV, but other kinds of start often did. The functionals' spread is no bound on the error. Every guest between the sites also had a separate search, which began with it in a host atom's place. That found a lower form for about one in twelve, all in compounds, and their records give that form or tell of it. About half of all the guests between the sites also had a wider search in VASP, which led to a form lower than ours for about 4% of them, so some of the rest probably have one too. Where H, B, C, N, O, F, P, S, Cl or Ar stands for a host atom, it was also searched from farther off that site. That found a lower form or pair at about one site in five, as their records say. Other guests had that search only in a few roomy hosts. About 600 of the searched sites also had a wider search in VASP, which led to a still lower form or pair at about 4% of them, so some of the rest probably have one too.", "lab check": "This method passed its lab check on elemental metals. The main method differed from the measured residual resistivities of 67 solutes and vacancies, in 12 elemental metals, by 30% on average, where our limit for passing is 35%. The 6 vacancies were off by a factor of 1.6 on average (5 too high), and the 12 solutes in cobalt by a factor of 1.6 on average (11 too low). The worst was a magnetic solute, too low by a factor of 4.9 in r²SCAN, but within a quarter in three other functionals. The main method differed from 6 less certain values, among them Ru's only two, by a factor of 2.3 on average. We found no measurement for Rh, Ir or a compound.", "host": {"formula": "RuSi", "structure": "CsCl type", "space group": "Pm-3m (221)", "a, b and c in r²SCAN, Å": [2.914, 2.914, 2.914]}, "defects": [{"defect": "C between the sites", "the added resistivity in the dilute limit, in µΩ·cm per at.%, as a mean over directions": {"r²SCAN": 17.0, "PBEsol": 15.4, "RPBE": 15.1, "LAK": 16.8}, "the methods' range, as % of their mean": 12, "that resistivity from the small cell, in r²SCAN": {"relaxed": 24.3}, "the relaxed defect, in r²SCAN": {"nearest atoms' distances from it, Å (and those of their sites in the perfect crystal)": ["2 Si at 1.79 (1.46)", "4 Ru at 2.12 (2.06)"], "largest move of a host atom, Å": 0.34, "swelling of the crystal at a fixed number of sites, Å³, from the stress": 11.5, "Bader charge, e": -2.06, "host atoms' median Bader charges, e": {"Si": 0.77, "Ru": -0.77}}, "search": {"starts": 5, "of which ended in this form": 5}, "doubts": ["Some of these results are doubtful; see the notes after them."], "notes_on_the_results": {"doubts": ["The small cell's value is 43% higher, so the large one's may not have converged."]}}, {"defect": "C bound to a vacancy on the Si site", "the added resistivity in the dilute limit, in µΩ·cm per at.%, as a mean over directions": {"r²SCAN": 9.39, "PBEsol": 8.79, "RPBE": 8.79, "LAK": 9.62}, "the methods' range, as % of their mean": 9, "that resistivity from the small cell, in r²SCAN": {"relaxed": 10.6, "with the host's atoms left on their sites": 14.4}, "the relaxed defect, in r²SCAN": {"nearest atoms' distances from it, Å (and those of their sites in the perfect crystal)": ["1 Si at 1.81 (1.45)", "4 Ru at 2.08 (2.06)"], "largest move of a host atom, Å": 0.35, "distance from the site's middle, Å": 1.46, "swelling of the crystal at a fixed number of sites, Å³, from the stress": 0.4, "Bader charge, e": -1.43, "host atoms' median Bader charges, e": {"Si": 0.77, "Ru": -0.77}}, "search": {"starts": 6, "of which ended in this form": 4, "next lowest ends, in r²SCAN": [{"eV higher, in the small cell": 2.74, "nearest atoms": {"Ru": 5, "Si": 1}, "shortest distance, Å": 1.91}]}}, {"defect": "C bound to a vacancy on the Ru site", "the added resistivity in the dilute limit, in µΩ·cm per at.%, as a mean over directions": {"r²SCAN": 27.0, "PBEsol": 25.3, "RPBE": 25.3, "LAK": 26.0}, "the methods' range, as % of their mean": 7, "that resistivity from the small cell, in r²SCAN": {"relaxed": 26.4, "with the host's atoms left on their sites": 29.2}, "the relaxed defect, in r²SCAN": {"nearest atoms' distances from it, Å (and those of their sites in the perfect crystal)": ["2 Si at 1.76 (1.46)", "1 Ru at 2.11 (2.05)", "2 Ru at 2.14 (2.06)"], "largest move of a host atom, Å": 0.32, "distance from the site's middle, Å": 2.07, "swelling of the crystal at a fixed number of sites, Å³, from the stress": 4.6, "Bader charge, e": -2.07, "host atoms' median Bader charges, e": {"Si": 0.77, "Ru": -0.77}}, "search": {"starts": 9, "of which ended in this form": 2, "next lowest ends, in r²SCAN": [{"eV higher, in the small cell": 0.43, "nearest atoms": {"Si": 3, "Ru": 2}, "shortest distance, Å": 1.84}, {"eV higher, in the small cell": 0.68, "nearest atoms": {"Si": 3, "Ru": 1}, "shortest distance, Å": 1.82}]}}], "where it sits": {"about": "Each place's energy over the lowest one's, in eV, with any host atom that it replaces returned to the crystal. Vibrations are left out, and this doesn't say how much dissolves. The energies depend on the host's chemical potentials, and are given at the two outer bounds, where one of its own point defects costs nothing. A compound that forms a second phase first can stop an eV or more short of either. A functional is left out if those defects lack it, or if in it they would form by themselves. A place that is lowest at both bounds is lowest at any composition, and otherwise these don't settle it. From the small cell to the large one, the difference between the host's two chemical potentials moves in r²SCAN by about 0.8 eV at the bound that is rich in Ru and 0.3 eV at the bound that is rich in Si, so these energies may not have converged.", "at the bound that is rich in Ru": {"bound to a vacancy on the Si site": {"r²SCAN": 0.0, "PBEsol": 0.0, "RPBE": 0.0}}, "at the bound that is rich in Si": {"bound to a vacancy on the Ru site": {"r²SCAN": 0.0, "PBEsol": 0.0, "RPBE": 0.0}}, "halfway between those": {"between the sites": {"r²SCAN": 0.65, "PBEsol": 0.05, "RPBE": 0.19}, "bound to a vacancy on the Si site": {"r²SCAN": 0.19, "PBEsol": 0.0, "RPBE": 0.17}, "bound to a vacancy on the Ru site": {"r²SCAN": 0.0, "PBEsol": 0.01, "RPBE": 0.0}}}, "series": ["The resistivity of C between the sites in conductors for wiring", "The resistivity of foreign atoms between the sites of RuSi (CsCl type)", "The resistivity of C in place of an atom in conductors for wiring", "The resistivity of foreign atoms on the Si site of RuSi (CsCl type)", "The resistivity of foreign atoms on the Ru site of RuSi (CsCl type)"], "structures, in r²SCAN": {"crystal": {"primitive vectors, Å": [[2.9138, 0.0, 0.0], [0.0, 2.9138, 0.0], [0.0, 0.0, 2.9138]], "atoms, Å": ["Si 1.4569 1.4569 1.4569", "Ru 0 0 0"], "supercell, in primitive vectors": [[3, 3, 3], [-3, 3, -3], [-3, -3, 3]]}, "C between the sites": {"place in the crystal, Å": [0.0, 1.457, 1.457], "nearest atoms, from there": ["C 0 0 0", "Si -1.794 0 0", "Si 1.794 0 0", "Ru 0 -1.5 -1.5", "Ru 0 -1.5 1.5", "Ru 0 1.5 -1.5", "Ru 0 1.5 1.5", "Si -1.491 0 2.944", "Si -1.491 2.944 0", "Si 1.491 0 2.944", "Si 1.491 0 -2.944", "Si 1.491 2.944 0", "Si 1.491 -2.944 0", "Si -1.491 -2.944 0", "Si -1.491 0 -2.944", "Ru 2.93 -1.467 -1.467", "Ru 2.93 1.467 -1.467", "Ru 2.93 -1.467 1.467", "Ru -2.93 -1.467 -1.467", "Ru -2.93 -1.467 1.467", "Ru -2.93 1.467 -1.467", "Ru -2.93 1.467 1.467", "Ru 2.93 1.467 1.467"]}, "C bound to a vacancy on the Si site": {"place in the crystal, Å": [1.457, 1.457, 1.457], "nearest atoms, from there": ["C 0 1.46 0", "Ru 1.472 1.422 -1.472", "Ru -1.472 1.422 -1.472", "Ru -1.472 1.422 1.472", "Ru 1.472 1.422 1.472", "Ru 1.488 -1.51 -1.488", "Ru 1.488 -1.51 1.488", "Ru -1.488 -1.51 -1.488", "Ru -1.488 -1.51 1.488", "Si 0 -2.834 0", "Si 2.863 -0.069 0", "Si -2.863 -0.069 0", "Si 0 -0.069 2.863", "Si 0 -0.069 -2.863", "Si 0 3.267 0", "Si 2.899 -0.014 2.899", "Si 2.899 -0.014 -2.899", "Si -2.899 -0.014 2.899", "Si -2.899 -0.014 -2.899", "Si 0 -2.923 2.905", "Si 0 -2.923 -2.905", "Si 2.905 -2.923 0", "Si -2.905 -2.923 0", "Si 0 2.921 -2.925", "Si 2.925 2.921 0", "Si -2.925 2.921 0", "Si 0 2.921 2.925"]}, "C bound to a vacancy on the Ru site": {"place in the crystal, Å": [0.0, 0.0, 0.0], "nearest atoms, from there": ["C -1.465 -1.465 0", "Si 1.355 1.355 1.37", "Si 1.355 1.355 -1.37", "Si 1.428 -1.412 -1.434", "Si -1.412 1.428 1.434", "Si 1.428 -1.412 1.434", "Si -1.412 1.428 -1.434", "Si -1.385 -1.385 -1.76", "Si -1.385 -1.385 1.76", "Ru 2.89 -0.018 0", "Ru -0.018 2.89 0", "Ru 0.027 0.027 2.965", "Ru 0.027 0.027 -2.965", "Ru -2.996 0.032 0", "Ru 0.032 -2.996 0", "Ru 2.9 2.9 0", "Ru -0.001 2.919 -2.919", "Ru 2.919 -0.001 2.919", "Ru 2.919 -0.001 -2.919", "Ru -0.001 2.919 2.919", "Ru 2.921 -2.926 0", "Ru -2.926 2.921 0", "Ru 0.01 -2.92 2.935", "Ru 0.01 -2.92 -2.935", "Ru -2.92 0.01 2.935", "Ru -2.92 0.01 -2.935", "Ru -2.959 -2.959 0"]}}, "run_times": ["r²SCAN relaxation of the perfect crystal in our DFT code (2 atoms): 6 s on 8 vCPUs (AMD EPYC).", "r²SCAN relaxations from several starts, without symmetry, in our DFT code, 3 runs (64 to 65 atoms): 1,009 to 1,305 s each on 16 vCPUs (AMD EPYC).", "r²SCAN search for lower electronic states in our DFT code, 3 runs (64 to 65 atoms): 292 to 900 s each on 16 vCPUs (AMD EPYC, Intel Xeon, Intel Xeon 6975P-C).", "PBEsol stresses of the perfect crystal, for its volume, in our DFT code (2 atoms): 8 s on 8 vCPUs (AMD EPYC).", "PBEsol search for lower electronic states in our DFT code, 3 runs (64 to 65 atoms): 138 to 197 s each on 16 vCPUs (AMD EPYC, Intel Xeon, Intel Xeon 6975P-C).", "RPBE stresses of the perfect crystal, for its volume, in our DFT code (2 atoms): 8 s on 8 vCPUs (AMD EPYC).", "RPBE search for lower electronic states in our DFT code, 3 runs (64 to 65 atoms): 120 to 540 s each on 16 vCPUs (AMD EPYC, Intel Xeon).", "r²SCAN relaxation in our DFT code, 3 runs (216 to 217 atoms): 368 to 743 s each on 16 vCPUs (Intel Xeon).", "r²SCAN residual resistivity in our DFT code, 8 runs (64 to 217 atoms): 59 to 902 s each on 16 vCPUs (AMD EPYC, Intel Xeon, Intel Xeon 6975P-C).", "PBEsol residual resistivity in our DFT code, 3 runs (216 to 217 atoms): 325 to 780 s each on 16 vCPUs (Intel Xeon, Intel Xeon Platinum 8488C).", "RPBE residual resistivity in our DFT code, 3 runs (216 to 217 atoms): 380 to 466 s each on 16 vCPUs (AMD EPYC, Intel Xeon, Intel Xeon 6975P-C).", "LAK stresses of the perfect crystal, for its volume, in our DFT code (2 atoms): 13 s on 8 vCPUs (AMD EPYC).", "LAK residual resistivity in our DFT code, 3 runs (216 to 217 atoms): 381 to 578 s each on 16 vCPUs (AMD EPYC, Intel Xeon 6975P-C, Intel Xeon Platinum 8488C).", "r²SCAN single point on the perfect supercell in our DFT code, 2 runs (64 to 216 atoms): 9 to 50 s each on 16 vCPUs (AMD EPYC, Intel Xeon).", "PBEsol single point on the perfect supercell in our DFT code (216 atoms): 47 s on 16 vCPUs (Intel Xeon).", "RPBE single point on the perfect supercell in our DFT code (216 atoms): 43 s on 16 vCPUs (Intel Xeon Platinum 8488C).", "r²SCAN stresses of the perfect crystal, for its volume, in our DFT code (2 atoms): 15 s on 8 vCPUs (AMD EPYC)."]}